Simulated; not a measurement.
{"formula": "BaGe(PO4)2", "space_group": "C2/m", "property": "quasiparticle band gap", "method": {"name": "G₀W₀ from r²SCAN, without phonons or spin–orbit coupling, but for the values that name the coupling", "program": "dft", "known_error": "In our tests on 11 crystals to which it gave over 7 eV, G₀W₀ from r²SCAN missed the measured band gap by 0.45 eV on average and by up to 0.9, and was too wide in all five oxides and too narrow in three of four fluorides."}, "notes": ["For the gap with spin–orbit coupling, each band edge is moved as the coupling moves it in r²SCAN.", "Excitons absorb light below this gap: by some tens of meV in a covalent semiconductor, by up to several tenths of an eV in an oxide, and by 1 to 4 eV where molecular ions or separate groups, such as NO₂⁻ or VO₄³⁻, hold them.", "The DFT code gives the quasiparticle levels, and our own scripts extrapolate them in plane waves and k-points and interpolate them onto a denser mesh of k-points.", "Coordinates of k are in the reciprocal axes of the conventional cell."], "structure": {"cell": {"a": 7.978, "b": 5.091, "c": 7.735, "beta": 95.07}, "sites": [["Ba", "2a", 0, 0, 0], ["Ge", "2c", 0, 0, 0.5], ["P", "4i", 0.3694, 0, 0.696], ["O", "4i", 0.2291, 0, 0.5493], ["O", "4i", 0.3174, 0, 0.8794], ["O", "8j", 0.0189, 0.253, 0.3244]], "relaxed_in": "r²SCAN", "starting_structure": "a measured one from the Crystallography Open Database"}, "values": {"band_gap_eV": 7.99, "gap_type": "indirect", "valence_top_at": "zone-boundary point k = (1, 0, 0)", "conduction_bottom_at": "Γ", "least_direct_gap_eV": 8.08, "least_direct_gap_at": "Γ", "numerical_error_eV": 0.07, "quasiparticle_weight_at_valence_top": 0.81, "quasiparticle_weight_at_conduction_bottom": 0.85, "gap_between_the_same_states_in_r²SCAN_eV": 5.34, "gap_between_the_same_states_with_bare_exchange_eV": 15.6, "band_gap_with_spin_orbit_eV": 7.99, "least_direct_gap_with_spin_orbit_eV": 8.08}, "ground_state": {"method": "r²SCAN", "program": "dft", "energy_above_hull_meV_per_atom": 0, "band_gap_eV": 5.34, "magnetic_order": "none"}, "notes_on_the_results": {"notes": ["On 48 k-points, with the screening and the empty bands cut off at 100 eV, G₀W₀'s gap is an unconverged 7.69 eV. Extrapolating the mesh, from 18 and 48 points, changes that by −0.01 eV. Extrapolating the basis, by runs with harder PAW files and cutoffs of up to 260 eV on a coarser mesh, and by a remainder that is fitted to higher cutoffs in small cells, changes it by +0.32 eV. The numerical error is about ±0.07 eV, mostly from the basis.", "Leaving out phonons usually makes so wide a gap wider than the real one, but G₀W₀ itself can fall short here, and the two errors then partly cancel: against measured gaps with the phonons' narrowing removed, G₀W₀ from r²SCAN was 0.3 eV too narrow in MgO and 0.9 in LiF.", "Spin–orbit coupling changes r²SCAN's gap by under 0.02 eV."]}, "run_times": {"this_property": ["G₀W₀@r²SCAN quasiparticle energies with their ground state, 5 runs (12 atoms): from 8 s (3 k-points, 396 bands, 100 eV screening cutoff) to 55 s (3 k-points, 1,531 bands, 260 eV screening cutoff) on 4 vCPUs (AMD EPYC), summing to 1.9 min.", "G₀W₀@r²SCAN quasiparticle energies with their ground state (12 atoms, 48 k-points, 396 bands, 100 eV screening cutoff): 14 s on 16 vCPUs (AMD EPYC).", "r²SCAN single point with band energies (12 atoms, 64 k-points, bands at 20 k-points): 10 s on 4 vCPUs (AMD EPYC).", "r²SCAN+SOC single point with band energies (12 atoms, 64 k-points, with a search for the band edges over many further k-points): 13 s on 16 vCPUs (AMD EPYC).", "Together these used 16 vCPU-minutes."]}}